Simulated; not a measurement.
{"formula": "CaMgIn6", "space_group": "P4/mmm", "property": "optical response and colour of a metal", "method": {"name": "r²SCAN", "program": "dft", "known_error": "In our tests on 21 metals, its reflectance near 633 nm missed the measured one by 4 percentage points in the median, but by 19 to 28 in copper, TiN and AuAl₂, and in an earlier test by 38 in VN."}, "notes": ["The spectrum is that of independent particles, without local fields or spin–orbit coupling. The free electrons' damping isn't calculated, but taken as 0.1 eV. The transitions between bands are smeared by 0.1 eV, and their lifetimes, which would smooth peaks and dips, are left out.", "A reflectance is a flat surface's at normal incidence, and the colour is that of its mirror reflection in daylight. They and ε are means over polarisations. The film is free-standing and has that mean ε, and the sunlight is AM1.5G. The sphere is far smaller than the wavelength, and a value for a range is a mean over photon energy.", "The lowest plasmon is taken as the first energy at which ε₁ rises through zero with an ε₂ under 2, or under 5 if that zero is sharp. The strongest peak of energy loss can lie far higher. Over 8 eV ε₁ often grazes zero, so the plasmon can be many eV wide, and another zero could have counted. Its energy hasn't been tested against measurement."], "structure": {"cell": {"a": 6.645, "c": 4.544}, "sites": [["Ca", "1a", 0, 0, 0], ["Mg", "1c", 0.5, 0.5, 0], ["In", "2f", 0, 0.5, 0], ["In", "4k", 0.2578, 0.2578, 0.5]], "relaxed_in": "r²SCAN", "starting_structure": "a calculated one from the Alexandria database"}, "values": {"unscreened_plasma_energy_of_free_electrons_eV": 7.5, "least_unscreened_plasma_energy_over_polarisations_eV": 7.38, "polarisation_of_plasmon_and_onset": "none, as they are those of the mean ε", "lowest_plasmon_eV": 11.48, "interband_onset_eV": null, "reflectance_percent": {"450 nm": 82, "550 nm": 84, "633 nm": 86, "650 nm": 86}, "permittivity_at_633_nm": {"ε1": -31, "ε2": 15}, "interband_ε2": {"0.5 eV": 112, "0.75 eV": 82, "1 eV": 65, "1.25 eV": 40, "1.5 eV": 25, "2 eV": 13, "3 eV": 6.0, "5 eV": 2.7}, "plasmonic_quality_−ε1/ε2_at_633_nm": 2.1, "colour_CIELAB": {"L*": 94, "a*": 1, "b*": 2, "C*": 2}, "sunlight_absorbed_by_an_opaque_piece_percent": 14, "daylight_through_a_10_nm_film_percent": 20, "width_of_hyperbolic_range_eV": 0.0, "absorption_of_a_small_sphere_in_water_um2_per_um3": {"400 to 700 nm": 7.6, "700 to 1350 nm": 1.4}, "mean_interband_ε2_from_800_to_2500_nm": 61}, "ground_state": {"method": "r²SCAN", "program": "dft", "energy_above_hull_meV_per_atom": 33, "magnetic_order": "none"}, "notes_on_the_results": {"notes": ["The free electrons' plasma energy is 7.50 eV (7.6 across c and 7.4 along c). With the transitions between bands, the lowest plasmon lies at 11.48 eV, where the mean ε₁ rises through zero and ε₂, with the free electrons' part, is 0.13.", "The mean ε₂ of the transitions between bands is already over 1 at 0.3 eV, the lowest energy that is looked at, so no onset is given. A clear window, in which it stays under 1 just above the plasmon, is looked for only where the plasmon lies under 5 eV.", "At 633 nm, depending on the polarisation, it reflects 87% across c and 84% along c, a contrast of 4 points by the unrounded values.", "The absorption of a small sphere of it in water has no strong, clear peak between 0.5 and 5 eV, but rises to 140 μm² per μm³ by 5 eV. The sphere's plasmon needs ε₁ near −3.5 and a small ε₂.", "The remaining notes are on the crystal's structure and ground state.", "The crystal's relaxation began in space group Cmmm with 8 atoms in the primitive cell, and ended within 0.03 Å of the higher symmetry of space group P4/mmm."]}, "run_times": {"this_property": ["r²SCAN single point with independent-particle optics (8 atoms, 300 k-points, 61 empty bands, k·p interpolation between the k-points): 24 min on 4 vCPUs (AMD EPYC)."]}}